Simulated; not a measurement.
{"formula": "MnIr5Al4", "space_group": "P4/mmm", "property": "surface energy and work function", "of": {"face": "(0 0 1)", "terminations": ["Ir, with Al at 1.41 Å beneath it as cut", "Mn, with Ir at 1.60 Å beneath it as cut"]}, "method": {"name": "r²SCAN on a slab", "program": "dft", "known_error": "In our r²SCAN tests on four faces of Fe and Ni, work functions were 0.25 to 1.0 eV too low, and Fe's mean surface energy matched measurement; other magnets' are untested."}, "notes": ["The slab was started in the crystal's magnetic order, and no other was tried at the face.", "The surface stress is rough: in our test on one face of a metal, it went from 0.8 to 1.9 N/m with the mesh and the thickness.", "The moments are sizes, for each element's outermost atoms, however deep those lie. Each is within a sphere whose radius is about 0.4 of its atom's shortest bond, so a change in that bond at the face changes the value by that alone.", "The cut breaks 44.4 Mn–Ir (2.66 Å) and 11.1 Mn–Al (3.00 Å) bonds per nm², for the two new faces together.", "The slab's two sides differ, so its energy and stress are their means, and any pair of numbers is in the order of the terminations.", "The slab is bare and stoichiometric. A learned potential (PET-OMat) chose its cut and starting positions, from which r²SCAN relaxed it, with its middle held. A reconstruction may have been missed, and no other thickness was tried.", "The values leave out spin–orbit coupling.", "The remaining notes are on the crystal's structure and ground state.", "r²SCAN can give a metal moments that are too large, or that the real one lacks, and can choose the wrong order."], "structure": {"cell": {"a": 3.001, "c": 15.058}, "sites": [["Mn", "1a", 0, 0, 0], ["Ir", "1d", 0.5, 0.5, 0.5], ["Ir", "2h", 0.5, 0.5, 0.106], ["Ir", "2h", 0.5, 0.5, 0.3028], ["Al", "2g", 0, 0, 0.1995], ["Al", "2g", 0, 0, 0.4]], "relaxed_in": "r²SCAN", "starting_structure": "a calculated one from the Alexandria database", "slab": {"atoms": 20, "thickness_A": 30.1, "surface_cell": {"a": 3.0, "b": 3.0, "gamma": 90.0}}}, "values": {"mean_surface_energy_J_per_m2": 2.5, "work_function_eV": [4.71, 2.89], "mean_tensile_surface_stress_averaged_over_directions_N_per_m": 2.5, "outer_atoms_move_out_from_slab_middle_A": [{"Ir": -0.12}, {"Mn": 0.0}], "moment_within_spheres_of_topmost_atoms_μB": [{"Mn": 3.92}, {"Mn": 4.19}], "their_moment_within_spheres_in_the_crystal_μB": [{"Mn": 3.92}, {"Mn": 3.92}]}, "ground_state": {"method": "r²SCAN", "program": "dft", "energy_above_hull_meV_per_atom": 9, "magnetic_order": "antiferromagnetic"}, "notes_on_the_results": {"notes": ["Another cut of this face gives 2.84 J/m², as the mean of its two sides."]}, "run_times": {"this_property": ["The learned potential PET-OMat, first guess at the structure, which DFT may not use (20 atoms): 7 s on 4 vCPUs (Intel Xeon).", "The learned potential PET-OMat, screening and relaxations of candidate slabs, 6 runs: from 12 s (at most 96 atoms) to 2.1 min (at most 125 atoms, 5 faces) on 16 vCPUs, summing to 5.4 min.", "r²SCAN relaxation in a fixed cell, 5 runs (spin-polarised, cell with vacuum): from 55 s (40 atoms, 81 k-points, 5 steps) to 9.6 min (80 atoms, 24 k-points, 5 steps) on 16 vCPUs, summing to 24 min.", "r²SCAN single point, 9 runs (spin-polarised): from 30 s (20 atoms, 972 k-points) to 21 min (80 atoms, 36 k-points, cell with vacuum) on 16 vCPUs, summing to 42 min.", "Together these used 19 vCPU-hours.", "These runs were for 5 cuts of its faces together."]}}